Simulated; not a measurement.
{"formula": "Mo2GaC", "space_group": "P-6m2", "property": "relaxed structure and formation energy", "method": {"name": "r²SCAN", "program": "dft", "known_error": "On alloys and other crystals with few anions or none in our tests, it missed measured formation enthalpies by 0.05 eV per atom and volumes by 1.5% on average. Its competing phases and elements may have used any of our builds. Put on one zero, their energies agreed within 0.13 meV per atom in nine of ten, but about one magnetic run in fifty ended in another state."}, "notes": ["A learned potential took the relaxation's first steps, and DFT finished it. No distortion of lower symmetry was looked for, except any that an order of spins or orbitals brings, so the crystal may be unstable against one.", "The hull is built from a list of measured and predicted phases of these elements, in the same method. Most of those were relaxed by a learned potential and then loosely by DFT, which in a few left the potential's cell as it was.", "In our tests the cohesive energies of 22 transition metals missed by 0.4 eV per atom on average, and a compound carries its elements' errors in proportion.", "The states at the Fermi level are averaged over about 0.1 eV.", "The formation energy is relative to bcc Mo, α-Ga and graphite."], "values": {"formation_energy_eV_per_atom": -0.062, "energy_above_hull_meV_per_atom": 110, "cohesive_energy_eV_per_atom": 5.49, "band_gap_eV": 0.0, "states_at_fermi_level_per_eV_per_atom": 0.53, "unenhanced_sommerfeld_coefficient_mJ_per_K2_per_mol_of_atoms": 1.26, "density_g_per_cm3": 8.72, "volume_Å3_per_atom": 13.02, "magnetic_order": "none", "dimensions_of_bonding": 3, "is_polar": false, "nearest_neighbours_Å": {"Mo–C": 2.17, "Mo–Ga": 2.75}, "neighbours": {"Mo": "3 C at 2.17 Å, 7 Mo (1 at 2.74 and 6 at 2.91 Å) and 3 Ga at 2.75 Å", "Ga": "6 Mo at 2.75 Å and 6 Ga at 2.91 Å [anticuboctahedron]", "C": "6 Mo at 2.17 Å [CMo₆ trigonal prism]"}, "lowest_mixture_of_other_formulas": [{"formula": "MoC", "space_group": "P-6m2", "share_of_atoms": 0.5, "formation_energy_eV_per_atom": -0.159, "structure_is_from": "the Materials Project"}, {"formula": "MoGa2", "space_group": "Cmcm", "share_of_atoms": 0.3, "formation_energy_eV_per_atom": -0.184, "structure_is_from": "Alexandria"}, {"formula": "Mo3Ga", "space_group": "Pm-3n", "share_of_atoms": 0.2, "formation_energy_eV_per_atom": -0.187, "structure_is_from": "the Materials Project"}], "energy_above_that_mixture_meV_per_atom": 110}, "measured": ["Measured on Mo2GaC (MAX phase): band gap 0 eV (a metal, no gap).", "Measured on Mo2GaC (MAX phase, P63/mmc): band gap 0 eV (a metal, no gap).", "Measured on Mo2GaC (P63/mmc): band gap 0 eV (a metal, no gap).", "Measured on Mo2GaC (P63/mmc): density 8.79 g/cm³ (theoretical density from lattice parameters)."], "structure": {"cell": {"a": 2.912, "c": 7.095}, "sites": [["Mo", "2g", 0, 0, 0.307], ["Ga", "1c", "1/3", "2/3", 0], ["C", "1f", "2/3", "1/3", 0.5]], "relaxed_in": "r²SCAN", "before_relaxation": {"source": "a calculated one from the Alexandria database", "space_group": "P-6m2", "cell": {"a": 2.927, "c": 7.152}, "sites": [["Mo", "2g", 0, 0, 0.3074], ["Ga", "1c", "1/3", "2/3", 0], ["C", "1f", "2/3", "1/3", 0.5]]}}, "notes_on_the_results": {"notes": ["Through its 3 C, Mo shares a face with 1 Mo, and corners with 12 Mo (Mo–C–Mo 84 to 134°). That count leaves out Ga.", "Another structure of this formula, one from the Materials Project in space group P6_3/mmc, lies 63 meV per atom below the crystal. That structure has a formation energy of −0.125 eV per atom and 13.3 Å³ per atom, and is listed with 8 atoms in its primitive cell. On its own mesh of k-points, that structure's gap is zero in r²SCAN. The Materials Project or the COD lists a sample in that space group.", "No lower state came from starting with parallel or opposed spins."]}, "run_times": {"relaxation_and_ground_state": ["The learned potential PET-MAD, first guess at the structure, which DFT may not use (4 atoms): 10 s on 4 vCPUs (AMD EPYC).", "r²SCAN single point, 11 runs: from 8 s (4 atoms, 720 k-points, light settings) to 31 s (8 atoms, 360 k-points, spin-polarised, light settings) on 4 vCPUs (Intel Xeon), summing to 3.0 min.", "r²SCAN relaxation (4 atoms, 1,014 k-points, 6 steps): 9 s on 4 vCPUs (Intel Xeon).", "r²SCAN relaxation (4 atoms, 5,290 k-points, 6 steps): 16 s on 16 vCPUs (Intel Xeon).", "r²SCAN single point with band energies (4 atoms, 1,176 k-points, bands at 320 k-points): 22 s on 4 vCPUs (Intel Xeon).", "Together these used 19 vCPU-minutes."]}}